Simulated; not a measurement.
{"formula": "TbN", "space_group": "Fm-3m", "property": "the elastic constants, and the bulk, shear and Young's moduli", "method": {"name": "small strains, starting from the crystal as relaxed in r²SCAN+D4", "program": "our DFT code", "run_in": "r²SCAN+D4", "as_run": ["Our DFT code strained the relaxed crystal, in r²SCAN+D4."], "in_general": "The cell is strained slightly along each independent direction, its atoms are relaxed, and the elastic constants are read from the stresses, in the ground state's own method and magnetic order. The moduli are Hill's means for a dense polycrystal at 0 K. They say how a perfect crystal gives at first, and nothing of when it yields or breaks. Our DFT code, VASP or ABINIT gives the forces and stresses, and our own scripts fit the constants to them. Outside our DFT code they also relax the atoms, and they correct VASP's stress for its cutoff.", "caveats": ["Our PAW files hold the 4f electrons of Tb in the core, as those of a trivalent ion, so its 4f moments and levels are left out unless a method treats that shell by name."]}, "notes": ["Our DFT code strained the relaxed crystal, in r²SCAN+D4."], "structure": {"cell": {"a": 4.914}, "sites": [["Tb", "4a", 0, 0, 0], ["N", "4b", 0.5, 0.5, 0.5]], "relaxed_in": "r²SCAN+D4", "starting_structure": "a measured one from the Crystallography Open Database"}, "values": {"bulk_modulus_in_GPa": 174, "shear_modulus_in_GPa": 132, "Young's_modulus_in_GPa": 315}, "notes_on_the_results": {"notes": ["Elastic constants in GPa (atoms relaxed under strains of about 1%): C₁₁ = 360, C₁₂ = 80.7, C₄₄ = 126.", "A polycrystal, by Hill's mean: bulk modulus 174 GPa, shear modulus 132 GPa, Young's modulus 315 GPa, Poisson's ratio 0.20.", "A scan of these strained cells with the program dftd4 found no sharp step in D4."]}, "run_times": {"this_calculation": ["Our DFT code, r²SCAN+D4 relaxation in a fixed cell for the elastic constants, 2 runs (2 atoms, 24×24×24 k-mesh, 1 step): 12 to 14 s each on 16 vCPUs.", "Our DFT code, r²SCAN+D4 relaxation in a fixed cell for the elastic constants (2 atoms, 24×24×24 k-mesh, 1 step): 7 s on 4 vCPUs (AMD EPYC).", "dftd4, D4 dispersion coefficients under strain (2 atoms): 1 s on 4 vCPUs (Intel Xeon).", "Together these used 7.5 vCPU-minutes."]}}